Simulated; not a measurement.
{"formula": "MgNi4P3", "space_group": "P4/mmm", "property": "orbital make-up of the electronic states", "method": {"name": "r²SCAN, with Löwdin's projections of the states", "program": "our DFT code", "known_error": "In our tests on 61 crystals, our DFT code and VASP agreed within 0.05 eV on a centre and 1 point on a share nine times in ten, but another choice of orbitals often changes a share by 10 to 60% of itself, and typically moves a centre by 0.1 eV, or by 0.3 for an early metal's d and 0.7 for a metal's p."}, "notes": ["Our DFT code projects the states on free atoms' orbitals, made orthogonal by Löwdin's method, and our own script averages over energy, so counts and shares are approximate.", "A shell's centre is the mean energy of the middle 80% of its filled states, over all its element's atoms, and its marks are the means around their 10% and 90% points. Its count includes its share of the bonds, so a formally empty shell has one too.", "Energies are from the Fermi level, and states are counted down to −12 eV, or −17 for P 3p. A shell may have gaps between its marks, so its centre is a mean and needn't be a level. Weight in a distant band can pull a mark far out, and the centre too.", "Densities of states are of both spins, and are converged to about 5%, except beside narrow peaks and in dips. Those at the Fermi level are averaged over about 0.1 eV, so beside a steep edge they take in its tail.", "The rest of the states lies in shells that aren't named, such as most elements' outer s, or in no orbital, as between the atoms. Most metals' empty p shells aren't projected on, so their neighbours' counts and shares take in part of that weight."], "values": {"filled_shells": {"Ni 3d": {"electrons_per_atom": 8.9, "centre_eV": -2.59, "lower_mark_eV": -4.7, "upper_mark_eV": -1.0}, "P 3p": {"electrons_per_atom": 4.0, "centre_eV": -5.53, "lower_mark_eV": -8.0, "upper_mark_eV": -1.8}}, "states_at_the_fermi_level_per_eV_per_atom": 0.53, "mean_states_per_eV_per_atom_in_ranges_from_the_fermi_level": {"−1.5 to 0 eV": 0.58, "−0.3 to 0 eV": 0.59, "0 to 0.3 eV": 0.43, "0 to 1.5 eV": 0.34}, "shares_at_the_fermi_level_percent": {"Ni 3d": 59, "P 3p": 28, "the rest": 13}, "states_at_the_fermi_level_per_eV_per_atom_of_its_element": {"Ni 3d": 0.63, "P 3p": 0.39}}, "structure": {"cell": {"a": 3.791, "c": 6.99}, "sites": [["Mg", "1a", 0, 0, 0], ["Ni", "4i", 0, 0.5, 0.3155], ["P", "1b", 0, 0, 0.5], ["P", "2h", 0.5, 0.5, 0.156]], "relaxed_in": "r²SCAN", "starting_structure": "a calculated one from the Alexandria database"}, "ground_state": {"method": "r²SCAN", "program": "our DFT code", "energy_above_hull_meV_per_atom": 7, "magnetic_order": "none"}, "notes_on_the_results": {"notes": ["Within 1.5 eV of the Fermi level the density of states, per eV and atom and averaged over about 0.1 eV, is highest (0.85) at the lower end of that range. Within 1.5 eV of the Fermi level it is lowest (0.25) at the upper end of that range."]}, "run_times": {"this_property": ["Our DFT code, r²SCAN single point with density of states (8 atoms, 405 k-points, 2,890-point k-mesh for the density of states): 33 s on 4 vCPUs (AMD EPYC)."]}}